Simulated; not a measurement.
{"material": "amorphous SiO₂/largely crystalline HfO₂ with an oxide layer of 75% Ga and 25% Pr", "family": "dipole layers between amorphous silica and largely crystalline hafnia", "design": {"dopant": "Ga", "codopant": "Pr", "share": 25}, "added_cations_1e14_per_cm2": {"Ga": 5.44, "Pr": 1.81}, "method": "Learned potentials made this structure. NEP89 quenched the two films, and PET-MAD relaxed them, and then, with every mass set to 25 u, melted the middle of the stack at 5000 K, held it at 3200 K for 4.5 ps, cooled it to 1400 K in 9 ps and then to 100 K, and relaxed it. r²SCAN in our DFT code at 500 eV (PAW, Γ point, dipole correction) then relaxed it for up to 12 steps, towards 0.12 eV/Å. Atoms tagged 0 stayed where the potentials put them, and those tagged 2 moved as one body. The undoped stacks' and crystalline oxides' values were calculated beforehand in our DFT code, with the same PAW files. A threshold shift is the vacuum step of a blank, which is the same stack with a layer of HfO₂, less this stack's. The learned potential is poor for open 4f shells, so it melted La in place of Pr, and only the DFT relaxation tells the two apart. There Pr is trivalent, with its 4f electrons held in the core, so their levels are left out of the gap.", "check_against_measurements": "This method missed its check: for six elements, differences between mean shifts were 0.32 V off, where 0.25 was allowed and predicting no change gives 0.44. That supports a large change's direction, and not its size. The other quantities are unchecked. No measured shift was compared for Ga. No measured shift was compared for Pr.", "limits": "There is no silicon channel, gate metal or fixed charge, and the layer was put at the interface by hand. The potentials have no explicit long-range electrostatics. PET-MAD's energies favour large dipoles more than r²SCAN's do, so it probably exaggerates differences between layers. The slab's free faces can set its gap. The melt's height is fixed by an assumed volume for each oxide, which the added thickness mostly repeats.", "note": "This is one small glass. Its step scatters from glass to glass by 0.6 to 1.2 V, depending on the layer, so only the mean of many is a prediction. A state's shares are as our DFT code divides it among the atoms, and another division would give other shares.", "caution": "Some of these results are doubtful; see the notes after them.", "zero_of_the_shifts": "The blank only adds HfO₂ to HfO₂, which should shift nothing, yet its vacuum step lies 0.26 ± 0.05 V from that of the stack with no layer, for an unknown cause. So the zero of these shifts is unsure by about that much, and those from the blank were mostly more negative than the measured ones. This layer's mean shift is negative from the blank and positive from the stack with no layer, so the calculation doesn't show which way it moves a threshold.", "threshold_shift_of_all_cells_V": {"mean": -0.034, "standard_error": 0.068, "cells": 127, "mean_from_the_stack_with_no_layer": 0.227}, "r2SCAN": {"vacuum_step_hafnia_less_silica_eV": -1.698, "slab_gap_eV": 3.877, "highest_filled_state_shares": {"Si": 0.02, "O": 0.95, "Hf": 0.0, "Ga": 0.03, "Pr": 0.0}, "lowest_empty_state_shares": {"Si": 0.0, "O": 0.39, "Hf": 0.61, "Ga": 0.0, "Pr": 0.0}, "threshold_shift_V": 0.45, "largest_force_left_eV_per_angstrom": 0.067, "dopants": {"Ga": {"effective_coordination_number": 3.86, "oxygen_bond_angstrom": 1.84, "share_of_its_oxygens_on_Si": 0.57, "share_of_its_oxygens_on_Hf": 0.38}, "Pr": {"effective_coordination_number": 6.2, "oxygen_bond_angstrom": 2.471, "share_of_its_oxygens_on_Si": 0.45, "share_of_its_oxygens_on_Hf": 0.55}}, "Si_O_Si_bridges": 40, "oxygens_on_one_Si": 16, "O_O_bonds": 0}, "structure_from_the_learned_potentials": {"cell_angstrom": [10.5, 10.5, 29.0], "elements": "Si O O O O O O Si O Si O O Si O Si Si O O O O O O O Si O Si Si Si O Si O O Si O Si O O O Si Si O O O O O O Si Si O O O O O O Si Si O O O O O Si Si O O O O Si O Si O Si Hf O O Hf O O Hf Hf Hf O O Hf O O Hf O O O O O O Hf Hf O O Hf O O O O O O O O Hf O O Hf O O Hf Hf O O Hf O O O O O O Hf O Hf O O O Hf O O O Hf Hf Hf Hf O O O O O Hf Hf Ga Pr O O Ga O O Pr O O Ga Ga O O O Ga O Ga O O", "tags": "11101010101011101001100101010110001111101001011000011100110100110100000121111222111222112121221211121112111222122122121122212111121221212121222211111111111111111111", "positions_angstrom": [[1.313, 3.595, 11.189], [2.191, 2.6, 12.133], [4.064, 5.947, 12.804], [4.388, 4.452, 6.186], [3.193, 7.662, 11.199], [7.135, 4.186, 6.119], [4.287, 9.976, 10.795], [8.097, 5.47, 6.495], [3.773, 8.38, 15.907], [2.338, 1.19, 5.931], [6.087, 1.269, 9.922], [5.652, 2.505, 7.564], [5.686, 6.267, 9.146], [7.105, 6.614, 9.934], [4.077, 5.121, 14.186], [0.326, 8.301, 8.556], [1.969, 9.702, 12.088], [5.387, 7.601, 8.164], [7.51, 8.94, 7.097], [9.874, 9.609, 11.616], [6.08, 7.914, 14.782], [2.685, 3.723, 7.899], [7.8, 0.941, 7.688], [4.587, 1.049, 10.557], [9.202, 10.196, 5.542], [9.886, 3.912, 15.11], [0.176, 9.542, 5.873], [3.417, 6.071, 11.33], [9.549, 5.746, 5.794], [3.494, 2.296, 13.017], [4.223, 9.026, 13.305], [5.148, 8.707, 5.902], [6.307, 1.23, 8.335], [0.181, 9.492, 7.488], [3.471, 9.095, 11.89], [9.4, 5.782, 10.553], [9.26, 7.889, 9.011], [4.54, 5.856, 10.181], [8.667, 6.401, 9.286], [5.132, 10.328, 6.158], [2.198, 5.003, 11.093], [1.743, 5.409, 5.958], [5.978, 4.854, 8.4], [3.002, 1.318, 14.219], [0.517, 6.892, 7.765], [3.502, 1.754, 9.573], [4.855, 8.935, 14.805], [0.481, 6.482, 6.191], [0.49, 7.967, 5.406], [2.345, 2.781, 5.473], [3.814, 0.568, 5.613], [0.684, 7.323, 12.121], [1.134, 8.693, 9.854], [1.821, 5.783, 17.772], [2.765, 4.144, 6.328], [6.256, 7.944, 6.833], [8.57, 6.836, 13.26], [8.129, 9.643, 13.715], [8.501, 5.274, 8.07], [4.125, 3.574, 13.711], [6.557, 0.323, 5.496], [7.849, 10.387, 6.426], [9.197, 10.477, 12.789], [4.636, 1.676, 12.055], [1.267, 0.123, 5.301], [1.164, 2.838, 9.73], [5.297, 0.058, 7.784], [2.272, 2.344, 8.644], [1.971, 1.234, 7.514], [5.749, 4.013, 7.01], [7.004, 6.656, 6.215], [0.771, 8.777, 11.461], [10.015, 2.218, 23.264], [5.022, 0.741, 18.872], [1.431, 0.248, 16.101], [8.201, 7.429, 18.03], [7.288, 4.058, 20.107], [3.617, 3.967, 23.69], [2.174, 7.466, 22.169], [4.765, 5.715, 23.256], [5.452, 4.286, 16.753], [8.711, 3.17, 14.316], [4.116, 8.548, 18.887], [10.013, 5.718, 23.272], [6.015, 5.716, 21.672], [6.057, 0.465, 23.638], [0.796, 5.597, 19.558], [2.043, 4.007, 20.106], [8.865, 7.469, 23.699], [1.681, 7.458, 20.04], [8.868, 0.474, 23.698], [8.986, 0.222, 16.414], [8.866, 3.966, 23.694], [4.764, 9.213, 23.262], [8.512, 0.3, 18.344], [0.764, 9.211, 21.687], [6.05, 2.474, 16.329], [1.032, 2.286, 19.496], [0.423, 8.235, 14.78], [0.808, 3.969, 23.637], [7.27, 0.402, 20.092], [7.247, 5.325, 17.848], [10.122, 3.786, 19.392], [3.292, 9.214, 21.875], [10.208, 0.682, 19.295], [7.855, 2.27, 18.311], [3.225, 7.433, 17.528], [8.544, 2.219, 21.875], [0.808, 0.468, 23.637], [7.43, 7.468, 22.165], [10.388, 3.663, 11.907], [3.616, 7.466, 23.689], [10.016, 9.217, 23.274], [5.941, 5.527, 19.526], [8.543, 9.22, 21.888], [3.289, 5.716, 21.873], [0.922, 9.341, 19.52], [0.771, 2.217, 21.681], [9.551, 6.274, 18.88], [1.554, 8.722, 17.691], [0.763, 5.721, 21.685], [3.295, 2.215, 21.88], [6.058, 3.973, 23.637], [6.224, 2.236, 19.555], [3.617, 0.464, 23.693], [5.736, 9.407, 19.514], [2.085, 0.435, 20.012], [2.784, 5.473, 15.109], [5.102, 3.722, 18.868], [7.431, 0.469, 22.17], [1.711, 2.556, 17.698], [8.542, 5.719, 21.884], [6.056, 7.462, 23.633], [0.068, 9.293, 16.31], [7.428, 3.969, 22.165], [1.857, 4.23, 16.443], [4.764, 2.216, 23.269], [9.624, 8.928, 18.442], [6.018, 2.222, 21.686], [6.884, 7.393, 19.822], [0.807, 7.468, 23.646], [6.018, 9.212, 21.68], [2.179, 3.966, 22.164], [2.18, 0.465, 22.166], [8.669, 4.046, 18.294], [7.299, 1.207, 14.921], [0.807, 3.023, 15.052], [8.285, 1.252, 12.335], [7.822, 7.989, 14.5], [5.412, 5.293, 15.079], [7.065, 9.266, 18.036], [3.711, 1.083, 16.748], [9.673, 4.061, 16.707], [7.4, 4.158, 12.023], [10.468, 6.861, 13.7], [8.134, 5.748, 11.843], [10.486, 5.319, 14.628], [5.298, 10.426, 15.313], [10.282, 0.569, 13.808], [8.755, 3.023, 12.37], [8.673, 7.785, 16.146], [1.206, 1.252, 14.593], [4.719, 6.078, 17.971], [3.662, 3.466, 16.493]]}, "structure_after_r2SCAN": {"cell_angstrom": [10.5, 10.5, 29.0], "elements": "Si O O O O O O Si O Si O O Si O Si Si O O O O O O O Si O Si Si Si O Si O O Si O Si O O O Si Si O O O O O O Si Si O O O O O O Si Si O O O O O Si Si O O O O Si O Si O Si Hf O O Hf O O Hf Hf Hf O O Hf O O Hf O O O O O O Hf Hf O O Hf O O O O O O O O Hf O O Hf O O Hf Hf O O Hf O O O O O O Hf O Hf O O O Hf O O O Hf Hf Hf Hf O O O O O Hf Hf Ga Pr O O Ga O O Pr O O Ga Ga O O O Ga O Ga O O", "tags": "11101010101011101001100101010110001111101001011000011100110100110100000121111222111222112121221211121112111222122122121122212111121221212121222211111111111111111111", "positions_angstrom": [[1.331, 3.593, 11.208], [2.186, 2.572, 12.149], [4.186, 5.97, 12.778], [4.388, 4.452, 6.186], [3.182, 7.662, 11.243], [7.135, 4.186, 6.119], [4.288, 9.974, 10.793], [8.097, 5.47, 6.495], [3.928, 8.446, 15.934], [2.338, 1.19, 5.931], [6.095, 1.262, 9.92], [5.652, 2.505, 7.564], [5.691, 6.271, 9.142], [7.111, 6.609, 9.928], [4.212, 5.142, 14.157], [0.326, 8.301, 8.556], [1.971, 9.723, 12.08], [5.387, 7.601, 8.164], [7.51, 8.94, 7.097], [9.891, 9.656, 11.569], [6.13, 7.885, 14.654], [2.685, 3.723, 7.899], [7.8, 0.941, 7.688], [4.591, 1.043, 10.538], [9.202, 10.196, 5.542], [10.002, 3.908, 15.102], [0.176, 9.542, 5.873], [3.45, 6.076, 11.343], [9.549, 5.746, 5.794], [3.527, 2.313, 12.992], [4.214, 9.065, 13.315], [5.148, 8.707, 5.902], [6.307, 1.23, 8.335], [0.181, 9.492, 7.488], [3.472, 9.108, 11.898], [9.424, 5.76, 10.528], [9.266, 7.891, 9.026], [4.52, 5.88, 10.149], [8.668, 6.399, 9.284], [5.132, 10.328, 6.158], [2.229, 4.996, 11.154], [1.743, 5.409, 5.958], [5.978, 4.854, 8.4], [3.103, 1.332, 14.217], [0.517, 6.892, 7.765], [3.506, 1.746, 9.558], [4.953, 8.955, 14.758], [0.481, 6.482, 6.191], [0.49, 7.967, 5.406], [2.345, 2.781, 5.473], [3.814, 0.568, 5.613], [0.662, 7.354, 12.095], [1.154, 8.705, 9.837], [1.963, 5.749, 17.748], [2.765, 4.144, 6.328], [6.256, 7.944, 6.833], [8.651, 6.78, 13.286], [8.235, 9.616, 13.742], [8.501, 5.274, 8.07], [4.146, 3.605, 13.663], [6.557, 0.323, 5.496], [7.849, 10.387, 6.426], [9.249, 10.479, 12.788], [4.65, 1.701, 12.016], [1.267, 0.123, 5.301], [1.176, 2.847, 9.742], [5.297, 0.058, 7.784], [2.272, 2.344, 8.644], [1.971, 1.234, 7.514], [5.749, 4.013, 7.01], [7.004, 6.656, 6.215], [0.78, 8.802, 11.438], [10.149, 2.181, 23.224], [5.172, 0.7, 18.788], [1.548, 0.222, 16.067], [8.342, 7.393, 18.013], [7.434, 4.031, 20.062], [3.751, 3.93, 23.65], [2.308, 7.428, 22.129], [4.899, 5.678, 23.217], [5.603, 4.267, 16.713], [8.788, 3.194, 14.339], [4.263, 8.456, 18.891], [10.147, 5.68, 23.232], [6.149, 5.679, 21.632], [6.191, 0.428, 23.598], [0.944, 5.555, 19.521], [2.199, 3.971, 20.069], [8.999, 7.431, 23.659], [1.82, 7.416, 20.014], [9.002, 0.437, 23.659], [9.117, 0.19, 16.417], [9.0, 3.929, 23.654], [4.897, 9.176, 23.222], [8.665, 0.256, 18.347], [0.898, 9.174, 21.647], [6.144, 2.415, 16.363], [1.208, 2.251, 19.436], [0.559, 8.201, 14.781], [0.942, 3.932, 23.597], [7.398, 0.372, 20.058], [7.375, 5.287, 17.81], [10.282, 3.734, 19.375], [3.426, 9.177, 21.835], [10.382, 0.641, 19.242], [8.026, 2.232, 18.289], [3.367, 7.399, 17.487], [8.678, 2.182, 21.835], [0.942, 0.43, 23.597], [7.564, 7.43, 22.125], [10.405, 3.678, 11.926], [3.75, 7.428, 23.649], [10.149, 9.18, 23.234], [6.067, 5.501, 19.483], [8.677, 9.182, 21.848], [3.423, 5.679, 21.834], [1.078, 9.307, 19.486], [0.905, 2.179, 21.641], [9.689, 6.196, 18.831], [1.696, 8.68, 17.669], [0.897, 5.683, 21.645], [3.429, 2.177, 21.84], [6.191, 3.935, 23.597], [6.366, 2.204, 19.49], [3.751, 0.426, 23.653], [5.866, 9.372, 19.468], [2.244, 0.397, 19.976], [2.957, 5.535, 15.128], [5.239, 3.695, 18.847], [7.565, 0.432, 22.131], [1.868, 2.541, 17.643], [8.676, 5.682, 21.844], [6.19, 7.425, 23.593], [0.223, 9.272, 16.294], [7.562, 3.932, 22.125], [1.989, 4.235, 16.386], [4.897, 2.179, 23.23], [9.762, 8.88, 18.436], [6.151, 2.185, 21.647], [7.044, 7.352, 19.798], [0.941, 7.431, 23.607], [6.152, 9.175, 21.64], [2.313, 3.928, 22.124], [2.314, 0.428, 22.126], [8.821, 4.04, 18.295], [7.5, 1.166, 14.961], [0.91, 3.002, 15.023], [8.294, 1.255, 12.417], [7.886, 7.956, 14.489], [5.584, 5.225, 15.01], [7.204, 9.227, 18.012], [3.909, 1.128, 16.644], [9.819, 4.048, 16.703], [7.428, 4.159, 12.032], [10.543, 6.85, 13.7], [8.201, 5.731, 11.85], [10.641, 5.304, 14.628], [5.468, 10.432, 15.231], [10.351, 0.577, 13.788], [8.777, 3.026, 12.396], [8.746, 7.739, 16.12], [1.301, 1.228, 14.566], [4.866, 6.041, 17.91], [3.8, 3.488, 16.45]]}, "notes_on_the_results": {"known_limit": "Where our DFT code holds a lanthanide's 4f shell in the core, it uses pslibrary's PAW files with an added f projector. That projector was set by agreement with VASP, so a repeat in VASP isn't wholly independent. "}, "run_times": ["melt and quench of 2 cells with the learned potential PET-MAD, 64 runs (164 atoms): 2,189 to 5,315 s each on 4 vCPUs (AMD EPYC, Intel Xeon).", "r²SCAN relaxation in our DFT code, 127 runs (164 atoms): 112 to 1,288 s each on 16 vCPUs (AMD EPYC, Intel Xeon).", "HSE06 single point in our DFT code, 4 runs (164 atoms): 423 to 804 s each on 16 vCPUs (AMD EPYC, Intel Xeon).", "r²SCAN relaxation in our DFT code (164 atoms): 599 s on 16 vCPUs (AMD EPYC)."]}